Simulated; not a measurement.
{"material": "YTe on Si(001)", "family": "metallic compounds on silicon and germanium", "design": {"semiconductor": "Si", "face": "(001)", "contact": "YTe"}, "name": "YTe on Si(001)", "semiconductor": "Si", "semiconductor_face": "(001)", "contact": "YTe", "contact_structure": "relaxed from COD 9008769", "contact_space_group": "Fm-3m", "spin": "none, so any magnetic order is left out", "terminating_element": null, "segregated_element": null, "method": "Periodic cells of alternating semiconductor and contact, each with two interfaces and its own orientation of the contact, which takes the strain. The learned potential PET-MAD chose each cell's endings and arrangement. Our DFT code then relaxed all but the semiconductor's middle in r²SCAN (PAW, 480 eV). A barrier joins r²SCAN's Fermi level to the bulk's HSE06 band edges through the electrostatic potential in that middle, with spin–orbit coupling in the valence edge. It and the interface energy are means of the cell's two interfaces. The interface energy is against the bulk semiconductor and the strained contact, whose strain energy is the learned potential's, at the chemical potentials given, which are in the middle of any range that is left free, and against the pure element for any added atoms. That with no reservoir has each cell at the potentials that favour it least, of those that the two crystals allow. A relaxation has settled once its forces are under 0.12 eV/Å and the next step promises under 0.03 eV, or once they are under 0.35 eV/Å and two steps have gained under 0.03 eV.", "check_against_measurements": {"summary": "This method failed its comparison with measurements on such contacts. Against published barriers of 12 compound contacts on Si and Ge, half of them sputtered nitrides and most with one reading, it was 0.30 eV off (root mean square). The difference between two contacts was 0.36 eV off, which is worse than the 0.26 eV of predicting none, and had the right sign in only 7 of 18 pairs that differ by 0.2 eV or more. Three of the nitrides, including the worst miss, had an amorphous layer at the interface, which the calculation lacks, but it fails without them too. SiGe and interface energies are unchecked. So these values are this method's, and aren't known to be a real contact's.", "properties": {}}, "notes": ["every interface is clean and at 0 K; the search lets the outer 3 to 4 Å of each crystal mix, which for a reactive metal can take up most or all of the contact, as that may be only 11 Å thick", "the search is short and can miss the lowest arrangement, and the barriers have no image lowering or band bending", "the k-mesh is shifted to leave out the zone's centre, so states at a band's very edge aren't sampled; a negative barrier means that the Fermi level lies in the band, and its size is rough", "VASP supplied the band edges' small steps from the k-mesh to the true extrema, and the spin–orbit shift"], "caution": "Some of these results are doubtful; see the notes after them.", "electron_barrier_eV": 0.22, "hole_barrier_eV": 0.9, "hse06_band_gap_eV": 1.12, "interface_energy_J_per_m2": 0.56, "interface_energy_with_no_reservoir_J_per_m2": 1.13, "values_are": "means over the cells", "cells_without_a_result": 0, "barrier_standard_error_eV": 0.24, "barrier_standard_error_is": "from these cells' scatter", "chemical_potentials_against_the_elements_eV": {"Si": 0.0, "Y": -1.54, "Te": -1.54}, "cells": [{"contact_face": "(111)", "contact_strains_percent": [5.9, 1.9], "area_angstrom2": 88.8, "formula": "Si96Te20Y27", "electron_barrier_eV": -0.02, "hole_barrier_eV": 1.14, "interface_energy_J_per_m2": 0.55, "k_mesh": [4, 2, 1], "largest_force_eV_per_angstrom": 0.053, "relaxation_settled": true, "thickest_mixed_layer_angstrom": 0.0, "contact_atoms": 47, "contact_atoms_over_3.6_angstrom_from_the_semiconductors": 35, "structure_from_the_learned_potential": {"lattice_angstrom": [[-7.693, 0.0, 0.0], [-3.846, -11.539, 0.0], [-0.183, -5.391, 38.09]], "species": ["Te", "Te", "Te", "Te", "Te", "Y", "Y", "Y", "Y", "Y", "Y", "Si", "Si", "Si", "Si", "Si", "Si", "Si", "Si", "Si", "Si", "Si", "Si", "Si", "Si", "Si", "Si", "Si", "Si", "Si", "Si", "Si", "Si", "Si", "Si", "Si", "Si", "Si", "Si", "Si", "Si", "Si", "Si", "Si", "Si", "Si", "Si", "Si", "Si", "Si", "Si", "Si", "Si", "Si", "Si", "Si", "Si", "Si", "Si", "Si", "Si", "Si", "Si", "Si", "Si", "Si", "Si", "Si", "Si", "Si", "Si", "Si", "Si", "Si", "Si", "Si", "Si", "Si", "Si", "Si", "Si", "Si", "Si", "Si", "Si", "Si", "Si", "Si", "Si", "Si", "Si", "Si", "Si", "Si", "Si", "Si", "Si", "Si", "Si", "Si", "Si", "Si", "Si", "Si", "Si", "Si", "Si", "Y", "Y", "Y", "Y", "Y", "Y", "Te", "Te", "Te", "Te", "Te", "Y", "Y", "Y", "Y", "Y", "Te", "Te", "Te", "Te", "Te", "Y", "Y", "Y", "Y", "Y", "Te", "Te", "Te", "Te", "Te", "Y", "Y", "Y", "Y", "Y"], "cartesian_positions_angstrom": [[-9.496, -7.583, -14.105], [-5.677, -0.772, -14.024], [-1.815, -2.848, -13.992], [-5.656, -9.834, -13.954], [-5.686, -5.373, -13.944], [-5.763, -7.667, -11.487], [-5.766, -11.53, -11.324], [-5.77, -3.835, -11.241], [-1.924, -3.828, -11.108], [-5.77, 0.008, -11.094], [-9.611, -7.683, -11.102], [-7.648, -9.594, -10.317], [-7.66, -5.776, -10.3], [-3.88, -9.592, -10.315], [-3.87, -5.778, -10.298], [-3.837, -1.909, -10.269], [-7.693, -1.907, -10.266], [-5.762, -9.603, -8.848], [-5.762, -5.786, -8.839], [-9.604, -9.603, -8.83], [-9.606, -5.779, -8.82], [-5.759, -1.923, -8.806], [-1.915, -1.906, -8.808], [-1.922, -3.846, -7.473], [-5.767, 0.01, -7.468], [-5.768, -3.86, -7.476], [-5.769, -11.519, -7.472], [-9.615, -7.693, -7.458], [-5.77, -7.696, -7.471], [-7.683, -7.693, -6.116], [-7.688, -3.848, -6.123], [-3.855, -7.693, -6.117], [-3.848, -3.848, -6.122], [-3.84, 0.004, -6.119], [-0.004, 0.004, -6.12], [-7.693, -5.77, -4.76], [-7.693, -1.923, -4.76], [-3.846, -5.77, -4.76], [-3.846, -1.923, -4.76], [-7.693, -9.616, -4.76], [-3.846, -9.616, -4.76], [-5.77, -9.616, -3.4], [-5.77, -5.77, -3.4], [-9.616, -9.616, -3.4], [-1.923, -5.77, -3.4], [-1.923, -1.923, -3.4], [-5.77, -1.923, -3.4], [-5.77, -7.693, -2.04], [-5.77, -3.846, -2.04], [-9.616, -7.693, -2.04], [-1.923, -3.846, -2.04], [-1.923, 0.0, -2.04], [-5.77, 0.0, -2.04], [0.0, 0.0, -0.68], [-3.846, -7.693, -0.68], [-3.846, 0.0, -0.68], [-7.693, -7.693, -0.68], [-7.693, -3.846, -0.68], [-3.846, -3.846, -0.68], [-3.846, -9.616, 0.68], [-3.846, -5.77, 0.68], [-7.693, -9.616, 0.68], [-7.693, -5.77, 0.68], [-7.693, -1.923, 0.68], [-3.846, -1.923, 0.68], [-5.77, -1.923, 2.04], [-9.616, -9.616, 2.04], [-1.923, -1.923, 2.04], [-5.77, -9.616, 2.04], [-5.77, -5.77, 2.04], [-1.923, -5.77, 2.04], [-5.77, 0.0, 3.4], [-9.616, -7.693, 3.4], [-1.923, 0.0, 3.4], [-5.77, -7.693, 3.4], [-5.77, -3.846, 3.4], [-1.923, -3.846, 3.4], [-3.846, -3.846, 4.76], [-3.846, 0.0, 4.76], [-7.693, -3.846, 4.76], [0.0, 0.0, 4.76], [-3.846, -7.693, 4.76], [-7.693, -7.693, 4.76], [-3.841, -1.928, 6.118], [-7.696, -9.615, 6.124], [-7.702, -1.928, 6.117], [-3.847, -9.616, 6.125], [-3.839, -5.767, 6.117], [-7.703, -5.767, 6.116], [-9.616, -5.76, 7.469], [-5.772, -5.765, 7.457], [-1.924, -1.947, 7.468], [-5.772, -1.939, 7.462], [-9.618, -9.61, 7.477], [-5.772, -9.625, 7.477], [-5.768, -0.013, 8.804], [-1.922, -0.029, 8.814], [-5.766, -7.681, 8.812], [-5.766, -3.855, 8.837], [-9.614, -7.672, 8.825], [-1.925, -3.854, 8.853], [-3.837, -0.021, 10.265], [-0.011, -0.017, 10.267], [-3.827, -7.672, 10.28], [-7.713, -7.675, 10.282], [-3.8, -3.854, 10.322], [-7.742, -3.852, 10.324], [-5.773, -5.768, 11.102], [-5.772, -1.928, 11.096], [-5.767, -9.629, 11.12], [-9.613, -9.613, 11.174], [-1.924, -1.906, 11.413], [-9.617, -5.789, 11.476], [-9.858, -8.235, 13.938], [-2.165, -3.773, 13.966], [-6.04, -10.805, 13.952], [-6.089, -1.361, 14.049], [-6.113, -6.09, 14.079], [-11.166, -10.549, 15.647], [-7.29, -8.465, 15.682], [-3.495, -6.04, 15.678], [-7.272, -3.712, 15.703], [-3.482, -1.503, 15.682], [-4.709, -8.343, 17.403], [-8.562, -6.057, 17.311], [-4.682, -3.766, 17.398], [-0.859, -1.389, 17.329], [-8.578, -10.708, 17.34], [-5.965, -1.464, 19.022], [-6.01, -10.696, 19.049], [-9.714, -8.36, 19.026], [-6.033, -6.031, 19.04], [-2.028, -3.721, 19.047], [-11.029, -10.666, 20.688], [-7.167, -8.348, 20.752], [-3.36, -6.08, 20.698], [-7.158, -3.723, 20.745], [-3.386, -1.456, 20.754], [-4.58, -3.831, 22.443], [-0.755, -1.428, 22.355], [-8.456, -10.596, 22.424], [-4.568, -8.441, 22.42], [-8.445, -5.991, 22.37]]}, "structure_relaxed_in_r2scan": {"lattice_angstrom": [[-7.693, 0.0, 0.0], [-3.846, -11.539, 0.0], [-0.078, -5.42, 38.218]], "species": ["Te", "Te", "Te", "Te", "Te", "Y", "Y", "Y", "Y", "Y", "Y", "Si", "Si", "Si", "Si", "Si", "Si", "Si", "Si", "Si", "Si", "Si", "Si", "Si", "Si", "Si", "Si", "Si", "Si", "Si", "Si", "Si", "Si", "Si", "Si", "Si", "Si", "Si", "Si", "Si", "Si", "Si", "Si", "Si", "Si", "Si", "Si", "Si", "Si", "Si", "Si", "Si", "Si", "Si", "Si", "Si", "Si", "Si", "Si", "Si", "Si", "Si", "Si", "Si", "Si", "Si", "Si", "Si", "Si", "Si", "Si", "Si", "Si", "Si", "Si", "Si", "Si", "Si", "Si", "Si", "Si", "Si", "Si", "Si", "Si", "Si", "Si", "Si", "Si", "Si", "Si", "Si", "Si", "Si", "Si", "Si", "Si", "Si", "Si", "Si", "Si", "Si", "Si", "Si", "Si", "Si", "Si", "Y", "Y", "Y", "Y", "Y", "Y", "Te", "Te", "Te", "Te", "Te", "Y", "Y", "Y", "Y", "Y", "Te", "Te", "Te", "Te", "Te", "Y", "Y", "Y", "Y", "Y", "Te", "Te", "Te", "Te", "Te", "Y", "Y", "Y", "Y", "Y"], "cartesian_positions_angstrom": [[-9.574, -7.572, -14.151], [-5.739, -0.742, -14.082], [-1.895, -2.839, -14.037], [-5.746, -9.827, -14.018], [-5.747, -5.363, -14.003], [-5.76, -7.688, -11.579], [-5.765, -11.54, -11.435], [-5.769, -3.865, -11.327], [-1.928, -3.843, -11.192], [-5.771, 0.005, -11.175], [-9.617, -7.695, -11.18], [-7.658, -9.606, -10.338], [-7.672, -5.788, -10.317], [-3.881, -9.605, -10.333], [-3.869, -5.792, -10.314], [-3.847, -1.92, -10.291], [-7.697, -1.918, -10.289], [-5.772, -9.615, -8.876], [-5.773, -5.775, -8.862], [-9.614, -9.609, -8.852], [-9.613, -5.786, -8.841], [-5.772, -1.917, -8.835], [-1.925, -1.921, -8.841], [-1.923, -3.85, -7.489], [-5.77, 0.008, -7.483], [-5.77, -3.855, -7.492], [-5.769, -11.528, -7.495], [-9.616, -7.698, -7.474], [-5.769, -7.699, -7.504], [-7.683, -7.694, -6.127], [-7.69, -3.848, -6.128], [-3.856, -7.694, -6.127], [-3.848, -3.848, -6.128], [-3.842, 0.002, -6.127], [-0.005, 0.003, -6.127], [-7.693, -5.77, -4.76], [-7.693, -1.923, -4.76], [-3.846, -5.77, -4.76], [-3.846, -1.923, -4.76], [-7.693, -9.616, -4.76], [-3.846, -9.616, -4.76], [-5.77, -9.616, -3.4], [-5.77, -5.77, -3.4], [-9.616, -9.616, -3.4], [-1.923, -5.77, -3.4], [-1.923, -1.923, -3.4], [-5.77, -1.923, -3.4], [-5.77, -7.693, -2.04], [-5.77, -3.846, -2.04], [-9.616, -7.693, -2.04], [-1.923, -3.846, -2.04], [-1.923, 0.0, -2.04], [-5.77, 0.0, -2.04], [0.0, 0.0, -0.68], [-3.846, -7.693, -0.68], [-3.846, 0.0, -0.68], [-7.693, -7.693, -0.68], [-7.693, -3.846, -0.68], [-3.846, -3.846, -0.68], [-3.846, -9.616, 0.68], [-3.846, -5.77, 0.68], [-7.693, -9.616, 0.68], [-7.693, -5.77, 0.68], [-7.693, -1.923, 0.68], [-3.846, -1.923, 0.68], [-5.77, -1.923, 2.04], [-9.616, -9.616, 2.04], [-1.923, -1.923, 2.04], [-5.77, -9.616, 2.04], [-5.77, -5.77, 2.04], [-1.923, -5.77, 2.04], [-5.77, 0.0, 3.4], [-9.616, -7.693, 3.4], [-1.923, 0.0, 3.4], [-5.77, -7.693, 3.4], [-5.77, -3.846, 3.4], [-1.923, -3.846, 3.4], [-3.846, -3.846, 4.76], [-3.846, 0.0, 4.76], [-7.693, -3.846, 4.76], [0.0, 0.0, 4.76], [-3.846, -7.693, 4.76], [-7.693, -7.693, 4.76], [-3.844, -1.927, 6.126], [-7.699, -9.616, 6.129], [-7.706, -1.926, 6.126], [-3.852, -9.615, 6.13], [-3.843, -5.766, 6.126], [-7.707, -5.767, 6.125], [-9.622, -5.757, 7.497], [-5.776, -5.757, 7.473], [-1.93, -1.937, 7.497], [-5.776, -1.935, 7.475], [-9.623, -9.611, 7.491], [-5.777, -9.616, 7.493], [-5.779, -0.014, 8.83], [-1.932, -0.009, 8.844], [-5.782, -7.67, 8.832], [-5.781, -3.846, 8.854], [-9.623, -7.683, 8.85], [-1.932, -3.848, 8.88], [-3.854, -0.016, 10.286], [-0.014, -0.01, 10.291], [-3.845, -7.663, 10.295], [-7.715, -7.669, 10.3], [-3.818, -3.845, 10.339], [-7.747, -3.846, 10.345], [-5.782, -5.758, 11.176], [-5.784, -1.934, 11.173], [-5.778, -9.625, 11.201], [-9.627, -9.591, 11.247], [-1.943, -1.905, 11.507], [-9.636, -5.771, 11.552], [-9.814, -8.238, 13.974], [-2.123, -3.767, 14.014], [-5.976, -10.807, 13.987], [-6.006, -1.378, 14.101], [-6.025, -6.073, 14.126], [-11.098, -10.587, 15.725], [-7.256, -8.426, 15.734], [-3.396, -6.023, 15.738], [-7.256, -3.717, 15.786], [-3.396, -1.493, 15.748], [-4.662, -8.346, 17.395], [-8.498, -6.076, 17.397], [-4.658, -3.767, 17.429], [-0.807, -1.4, 17.405], [-8.506, -10.697, 17.393], [-5.897, -1.451, 19.089], [-5.912, -10.663, 19.102], [-9.751, -8.382, 19.095], [-5.91, -6.072, 19.11], [-2.054, -3.746, 19.101], [-10.992, -10.696, 20.784], [-7.155, -8.353, 20.806], [-3.305, -6.096, 20.793], [-7.142, -3.745, 20.78], [-3.32, -1.448, 20.803], [-4.557, -3.811, 22.445], [-0.725, -1.467, 22.444], [-8.399, -10.64, 22.458], [-4.553, -8.449, 22.463], [-8.403, -6.009, 22.449]]}}, {"contact_face": "(100)", "contact_strains_percent": [-1.4, -1.4], "area_angstrom2": 74.0, "formula": "Si80Te20Y21", "electron_barrier_eV": 0.46, "hole_barrier_eV": 0.66, "interface_energy_J_per_m2": 0.56, "rough_electron_barriers_at_the_semiconductors_upper_and_lower_faces_from_the_field_in_its_middle_eV": [0.8, 0.12], "k_mesh": [4, 4, 1], "largest_force_eV_per_angstrom": 0.075, "relaxation_settled": true, "thickest_mixed_layer_angstrom": 0.3, "contact_atoms": 41, "contact_atoms_over_3.6_angstrom_from_the_semiconductors": 30, "structure_from_the_learned_potential": {"lattice_angstrom": [[3.846, 7.693, 0.0], [-7.693, 3.846, 0.0], [-2.143, -0.155, 39.055]], "species": ["Te", "Te", "Te", "Te", "Y", "Y", "Y", "Y", "Si", "Si", "Si", "Si", "Si", "Y", "Si", "Si", "Si", "Si", "Si", "Si", "Si", "Si", "Si", "Si", "Si", "Si", "Si", "Si", "Si", "Si", "Si", "Si", "Si", "Si", "Si", "Si", "Si", "Si", "Si", "Si", "Si", "Si", "Si", "Si", "Si", "Si", "Si", "Si", "Si", "Si", "Si", "Si", "Si", "Si", "Si", "Si", "Si", "Si", "Si", "Si", "Si", "Si", "Si", "Si", "Si", "Si", "Si", "Si", "Si", "Si", "Si", "Si", "Si", "Si", "Si", "Si", "Si", "Si", "Si", "Si", "Si", "Si", "Si", "Si", "Si", "Si", "Si", "Si", "Si", "Y", "Y", "Y", "Y", "Te", "Te", "Te", "Te", "Y", "Y", "Y", "Y", "Te", "Te", "Te", "Te", "Y", "Y", "Y", "Y", "Te", "Te", "Te", "Te", "Y", "Y", "Y", "Y", "Te", "Te", "Te", "Te"], "cartesian_positions_angstrom": [[-2.761, 6.698, -13.531], [0.966, 4.779, -13.456], [-4.694, 3.097, -13.298], [-0.829, 0.93, -13.232], [-3.749, 9.568, -13.298], [0.091, 7.784, -12.787], [-5.7, 5.946, -12.262], [-1.71, 4.545, -11.543], [-3.883, 8.702, -10.352], [0.083, 8.918, -10.209], [0.005, 6.436, -10.124], [0.034, 2.692, -10.159], [-3.813, 6.277, -10.114], [3.725, 7.599, -10.063], [-1.913, 9.434, -8.992], [1.885, 5.643, -8.913], [-1.914, 1.944, -8.894], [-5.773, 5.874, -8.846], [-1.903, 5.862, -8.762], [-5.79, 3.789, -7.621], [2.031, 7.647, -7.515], [-1.953, 3.854, -7.503], [1.88, 3.859, -7.39], [-1.934, 7.737, -7.378], [0.056, 7.694, -6.142], [-3.882, 3.844, -6.167], [-3.865, 7.705, -6.076], [-7.638, 3.835, -6.127], [-0.053, 3.845, -6.099], [0.0, 9.616, -4.76], [-3.846, 5.77, -4.76], [-3.846, 9.616, -4.76], [0.0, 1.923, -4.76], [0.0, 5.77, -4.76], [1.923, 5.77, -3.4], [-1.923, 1.923, -3.4], [-1.923, 5.77, -3.4], [-1.923, 9.616, -3.4], [-5.77, 5.77, -3.4], [1.923, 7.693, -2.04], [-1.923, 3.846, -2.04], [-1.923, 7.693, -2.04], [-5.77, 3.846, -2.04], [-5.77, 7.693, -2.04], [-3.846, 7.693, -0.68], [-7.693, 3.846, -0.68], [0.0, 3.846, -0.68], [0.0, 7.693, -0.68], [-3.846, 3.846, -0.68], [-3.846, 9.616, 0.68], [0.0, 1.923, 0.68], [0.0, 5.77, 0.68], [0.0, 9.616, 0.68], [-3.846, 5.77, 0.68], [-1.923, 5.77, 2.04], [-1.923, 9.616, 2.04], [-5.77, 5.77, 2.04], [1.923, 5.77, 2.04], [-1.923, 1.923, 2.04], [-1.923, 7.693, 3.4], [-5.77, 3.846, 3.4], [-5.77, 7.693, 3.4], [1.923, 7.693, 3.4], [-1.923, 3.846, 3.4], [0.0, 3.846, 4.76], [0.0, 7.693, 4.76], [-3.846, 3.846, 4.76], [-3.846, 7.693, 4.76], [-3.846, 11.539, 4.76], [0.056, 5.769, 6.122], [-0.068, 9.621, 6.131], [-3.802, 5.759, 6.089], [-3.813, 9.619, 6.172], [-0.073, 1.926, 6.117], [-5.774, 5.72, 7.349], [-1.861, 5.715, 7.449], [-2.03, 1.971, 7.496], [1.96, 5.804, 7.548], [-1.921, 9.639, 7.618], [-5.776, 7.589, 8.748], [-1.889, 7.589, 8.85], [1.881, 7.772, 8.912], [-1.961, 3.872, 8.921], [-5.737, 3.981, 8.92], [-3.87, 7.073, 10.071], [0.003, 3.196, 10.1], [-0.012, 0.69, 10.134], [0.003, 7.299, 10.25], [-3.841, 4.556, 10.275], [1.664, 5.127, 11.51], [-1.978, 7.46, 12.208], [-0.105, 1.727, 12.754], [-3.968, 3.669, 13.093], [-3.034, 10.243, 13.283], [0.867, 8.458, 13.385], [-1.022, 4.708, 13.408], [-4.955, 6.608, 13.458], [-4.965, 6.605, 16.511], [-1.064, 4.63, 16.499], [-3.013, 10.382, 16.433], [0.829, 8.508, 16.507], [-0.126, 1.737, 16.293], [-3.976, 3.708, 16.355], [1.794, 5.632, 16.373], [-2.046, 7.512, 16.467], [-3.95, 3.703, 19.522], [-0.112, 1.777, 19.46], [-2.039, 7.531, 19.649], [1.803, 5.607, 19.513], [-2.996, 10.422, 19.526], [0.848, 8.5, 19.565], [-4.921, 6.576, 19.494], [-1.072, 4.654, 19.509], [0.872, 8.468, 22.617], [-3.002, 10.477, 22.614], [-1.109, 4.686, 22.509], [-4.878, 6.528, 22.468], [-2.03, 7.582, 22.816], [1.822, 5.581, 22.646], [-3.95, 3.657, 22.678], [-0.109, 1.808, 22.638]]}, "structure_relaxed_in_r2scan": {"lattice_angstrom": [[3.846, 7.693, 0.0], [-7.693, 3.846, 0.0], [-2.163, -0.164, 39.038]], "species": ["Te", "Te", "Te", "Te", "Y", "Y", "Y", "Y", "Si", "Si", "Si", "Si", "Si", "Y", "Si", "Si", "Si", "Si", "Si", "Si", "Si", "Si", "Si", "Si", "Si", "Si", "Si", "Si", "Si", "Si", "Si", "Si", "Si", "Si", "Si", "Si", "Si", "Si", "Si", "Si", "Si", "Si", "Si", "Si", "Si", "Si", "Si", "Si", "Si", "Si", "Si", "Si", "Si", "Si", "Si", "Si", "Si", "Si", "Si", "Si", "Si", "Si", "Si", "Si", "Si", "Si", "Si", "Si", "Si", "Si", "Si", "Si", "Si", "Si", "Si", "Si", "Si", "Si", "Si", "Si", "Si", "Si", "Si", "Si", "Si", "Si", "Si", "Si", "Si", "Y", "Y", "Y", "Y", "Te", "Te", "Te", "Te", "Y", "Y", "Y", "Y", "Te", "Te", "Te", "Te", "Y", "Y", "Y", "Y", "Te", "Te", "Te", "Te", "Y", "Y", "Y", "Y", "Te", "Te", "Te", "Te"], "cartesian_positions_angstrom": [[-2.738, 6.706, -13.526], [0.964, 4.774, -13.446], [-4.698, 3.09, -13.29], [-0.812, 0.931, -13.241], [-3.76, 9.556, -13.287], [0.121, 7.784, -12.781], [-5.71, 5.947, -12.264], [-1.708, 4.558, -11.536], [-3.916, 8.682, -10.333], [0.077, 8.903, -10.182], [0.022, 6.468, -10.12], [0.044, 2.691, -10.143], [-3.832, 6.288, -10.108], [3.733, 7.598, -10.046], [-1.922, 9.47, -8.998], [1.877, 5.632, -8.916], [-1.908, 1.948, -8.897], [-5.784, 5.874, -8.834], [-1.898, 5.833, -8.789], [-5.786, 3.792, -7.589], [2.013, 7.635, -7.516], [-1.957, 3.847, -7.494], [1.881, 3.851, -7.382], [-1.934, 7.736, -7.419], [0.04, 7.695, -6.148], [-3.88, 3.845, -6.153], [-3.858, 7.706, -6.082], [-7.649, 3.834, -6.125], [-0.055, 3.844, -6.096], [0.0, 9.616, -4.76], [-3.846, 5.77, -4.76], [-3.846, 9.616, -4.76], [0.0, 1.923, -4.76], [0.0, 5.77, -4.76], [1.923, 5.77, -3.4], [-1.923, 1.923, -3.4], [-1.923, 5.77, -3.4], [-1.923, 9.616, -3.4], [-5.77, 5.77, -3.4], [1.923, 7.693, -2.04], [-1.923, 3.846, -2.04], [-1.923, 7.693, -2.04], [-5.77, 3.846, -2.04], [-5.77, 7.693, -2.04], [-3.846, 7.693, -0.68], [-7.693, 3.846, -0.68], [0.0, 3.846, -0.68], [0.0, 7.693, -0.68], [-3.846, 3.846, -0.68], [-3.846, 9.616, 0.68], [0.0, 1.923, 0.68], [0.0, 5.77, 0.68], [0.0, 9.616, 0.68], [-3.846, 5.77, 0.68], [-1.923, 5.77, 2.04], [-1.923, 9.616, 2.04], [-5.77, 5.77, 2.04], [1.923, 5.77, 2.04], [-1.923, 1.923, 2.04], [-1.923, 7.693, 3.4], [-5.77, 3.846, 3.4], [-5.77, 7.693, 3.4], [1.923, 7.693, 3.4], [-1.923, 3.846, 3.4], [0.0, 3.846, 4.76], [0.0, 7.693, 4.76], [-3.846, 3.846, 4.76], [-3.846, 7.693, 4.76], [-3.846, 11.539, 4.76], [0.056, 5.768, 6.121], [-0.07, 9.626, 6.128], [-3.799, 5.756, 6.085], [-3.812, 9.618, 6.163], [-0.073, 1.924, 6.12], [-5.769, 5.71, 7.342], [-1.86, 5.723, 7.443], [-2.033, 1.979, 7.491], [1.967, 5.797, 7.535], [-1.925, 9.65, 7.61], [-5.767, 7.576, 8.729], [-1.898, 7.604, 8.826], [1.886, 7.761, 8.873], [-1.958, 3.878, 8.911], [-5.736, 3.986, 8.921], [-3.866, 7.083, 10.056], [0.008, 3.166, 10.061], [-0.024, 0.69, 10.108], [0.003, 7.34, 10.197], [-3.824, 4.573, 10.264], [1.637, 5.118, 11.443], [-1.931, 7.467, 12.142], [-0.103, 1.731, 12.726], [-3.956, 3.701, 13.062], [-3.009, 10.267, 13.292], [0.879, 8.496, 13.417], [-1.018, 4.734, 13.401], [-4.969, 6.622, 13.441], [-4.94, 6.589, 16.47], [-1.066, 4.665, 16.476], [-3.01, 10.398, 16.392], [0.84, 8.496, 16.479], [-0.124, 1.753, 16.343], [-3.968, 3.7, 16.37], [1.807, 5.625, 16.443], [-2.041, 7.534, 16.459], [-3.95, 3.722, 19.561], [-0.108, 1.783, 19.532], [-2.044, 7.507, 19.6], [1.787, 5.606, 19.589], [-2.996, 10.421, 19.518], [0.844, 8.51, 19.554], [-4.93, 6.582, 19.477], [-1.078, 4.649, 19.496], [0.878, 8.45, 22.619], [-3.022, 10.485, 22.628], [-1.107, 4.691, 22.508], [-4.881, 6.536, 22.468], [-2.034, 7.589, 22.781], [1.815, 5.573, 22.66], [-3.956, 3.652, 22.666], [-0.114, 1.813, 22.663]]}}], "notes_on_the_results": {"notes": ["at electron barriers under 0.11 eV the Fermi level is inside r²SCAN's own conduction band, whose electrons may hold the barrier up", "the search could add or remove atoms at the chemical potentials given, as if from a reservoir, and the interface energy includes what that gained; had the two crystals been their only source, with pure elements left over, the same cells would give 1.13 J/m², or less if those elements reacted in turn"]}, "run_times": ["structure search with the learned potential PET-MAD, 2 runs (121 to 143 atoms): 413 to 538 s each on 16 vCPUs (AMD EPYC).", "r²SCAN relaxation in our DFT code, 2 runs (121 to 143 atoms): 100 to 136 s each on 16 vCPUs (AMD EPYC, Intel Xeon).", "r²SCAN single point in our DFT code (143 atoms): 220 s on 16 vCPUs (AMD EPYC).", "r²SCAN single point in our DFT code (121 atoms): 103 s on 16 vCPUs (AMD EPYC)."]}